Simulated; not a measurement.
{"formula": "W2RhIr2B5", "space_group": "Imm2", "property": "Mössbauer parameters", "of": {"nucleus": "193Ir"}, "method": {"name": "r²SCAN", "program": "dft", "known_error": "These runs use's own PAW data, which differ from the ground state's."}, "notes": ["Spin–orbit coupling is left out, which can move the gradients at and beside W and Ir. In our tests it moved some heavy elements' by next to nothing, and Bi's in Bi₂Se₃ by over half."], "values": {"sites": {"Ir": {"isomer_shift_mm_per_s": 0.03, "quadrupole_splitting_mm_per_s": 2.04, "Vzz_1e21_V_per_m2": 12.8, "asymmetry": 0.46, "Vzz_axis": "along a"}}}, "structure": {"cell": {"a": 2.879, "b": 15.688, "c": 4.686}, "sites": [["W", "4d", 0, 0.3488, 0], ["Rh", "2a", 0, 0, 0.499], ["Ir", "4d", 0, 0.0947, 0.0023], ["B", "2b", 0, 0.5, 0.6531], ["B", "4d", 0, 0.2207, 0.8009], ["B", "4d", 0, 0.2215, 0.2005]], "relaxed_in": "r²SCAN", "starting_structure": "a calculated one, made by putting other elements into a structure from the Materials Project or the Crystallography Open Database and relaxing it with the learned potential PET-OMat"}, "ground_state": {"method": "r²SCAN", "program": "dft", "energy_above_hull_meV_per_atom": 12, "magnetic_order": "none"}, "notes_on_the_results": {"notes": ["The parameters are for atoms at rest. Velocities are for the γ ray of 73 keV. The splitting has the sign of eQVzz, for the ground level's tabulated quadrupole moment Q of +751 mb (Stone, IAEA, INDC(NDS)-0833, 2021).", "By Löwdin's projections in the DFT code, Ir's d orbitals hold 7.76 electrons, and dxy + dx²−y² − (dxz + dyz)/2 − dz² is −0.02, with z along the axis of Vzz. These counts move charge from anions to cations, so they compare only between sites with like neighbours, and to about 0.03 electron. A positive imbalance makes Vzz more positive, but uneven p orbitals, which aren't counted, often outweigh it.", "The isomer shift is against Ir metal, from the density at the nucleus by a straight line that is fitted to the measured shifts of 7 sites. So few sites make the known error itself unsure, and five of them are complex ions, which we calculated in salts of our own choice."]}, "run_times": {"this_property": ["r²SCAN single point with electric field gradients (10 atoms, 3,840 k-points): 1.9 min on 4 vCPUs (Intel Xeon).", "r²SCAN single point with electric field gradients on a coarser k-mesh as a check (10 atoms, 1,875 k-points): 2.0 min on 4 vCPUs (Intel Xeon).", "r²SCAN single point (10 atoms, 972 k-points): 51 s on 4 vCPUs (AMD EPYC).", "Together these used 19 vCPU-minutes."]}}